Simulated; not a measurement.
{"property": "core-level binding energies and their shifts (XPS)", "surface": "α-cristobalite SiO₂(101) with 4.9 single silanols per nm²", "species": "What this step leaves on the surface.", "step": "Ligand's substitution by a radical, on α-cristobalite SiO₂(101) with 4.9 single silanols per nm²: first Hf(NEtMe)₄ binds at O–H and loses NEtMe as HNEtMe; and in this step the radical O replaces the grafted group's NEtMe, which leaves as a radical", "equation": "O–Hf(NEtMe)₃* + O → O–HfO(NEtMe)₂* + NEtMe", "notation": "A star marks what is bound to the surface. The atoms before a grafted atom count the surface's hydrogens that its ligands have taken, and it may be bonded to more. NEtMe is ethylmethylamido.", "molecules": ["Hf(NEtMe)₄, tetrakis(ethylmethylamido)hafnium (TEMAH)", "O, oxygen atom"], "structure_from": "r²SCAN+rVV10 in our DFT code relaxed it, after a search with a learned potential. Nothing here shows that the step occurs, and the product may have lower forms.", "series": ["Core levels after a step on several surfaces: first Hf(NEtMe)₄ binds at X–H and loses NEtMe as HNEtMe; and in this step the radical O replaces the grafted group's NEtMe, which leaves as a radical, changing the surface", "Core levels after a step on α-cristobalite SiO₂(101) with 4.9 single silanols per nm²: first M(NEtMe)₄ binds at O–H and loses NEtMe as HNEtMe; and in this step the radical O replaces the grafted group's NEtMe, which leaves as a radical, changing the central atom M", "Core levels after a step on α-cristobalite SiO₂(101) with 4.9 single silanols per nm²: first HfL₄ binds at O–H and loses L as HL; and in this step the radical O replaces the grafted group's L, which leaves as a radical, changing the ligand L", "Core levels after a step on α-cristobalite SiO₂(101) with 4.9 single silanols per nm²: first Hf(NEtMe)₄ binds at O–H and loses NEtMe as HNEtMe; and in this step the radical R replaces the grafted group's NEtMe, which leaves as a radical, changing the radical R"], "slab": "The slab was cut from the bulk crystal, with two sheets of tetrahedra. Its lowest layers are held at the bulk's places, and their cut bonds are capped with H. Its top was annealed with the learned potential PET-MAD-S 1.6, and r²SCAN+rVV10 then chose among several forms. Here its cell has 65 O, 32 Si, 31 H, Hf, 6 C and 2 N in all, on 1.63 nm², which makes 0.61 of the added species per nm².", "definition": "A binding energy is the energy that takes one electron out of that atom's core shell, with the other electrons relaxed and the nuclei held, as in the main line of an X-ray photoelectron spectrum (XPS). It counts from the clean face's vacuum level, with the substrate's own lines held where they are on the clean face, as spectra are aligned in practice. A measured spectrum counts from the sample's Fermi level, and so lies several eV lower, so it's the distances between the lines here, the substrate's included, that compare with one. A shift is this line less the other, so that a positive one is a higher binding energy. Its initial-state part is the change in the depth of the shell's Kohn–Sham level without a hole, and its final-state part is the rest, which is negative where the hole is better screened. Satellites, multiplets and vibrations are left out.", "method": "Plane-wave PAW DFT in VASP 6.6.1, in r²SCAN, HSE06 and PBEsol, all on that one structure, with a cutoff of 450 eV, real-space projectors, Gaussian smearing of 0.05 eV, the Γ point, and the Coulomb kernel cut off across the vacuum. The PAW files are O, Si_GW, H, Hf_sv_GW, C and N_GW. Each energy is the difference of two self-consistent total energies, with and without the hole (ΔSCF). The hole is spherical and has no spin, and the rest of the core is frozen. The runs are spin-polarised, with the total moment held at 1 μB. The electron leaves the slab. Our own classical correction turns the thin slab, with a hole in every cell, into a thick solid with one hole. It treats the hole as a charge in a layered dielectric (after Komsa and Pasquarello, Phys. Rev. Lett. 110, 095505, 2013), whose permittivity is the slab's own answer to a field in r²SCAN. With a hole the bands' fillings are held, with few or no empty bands, so VASP's warnings of too few bands and of their order are expected. The energy is minimised until a step gains under 3 meV, or for at most 21 steps (twice, if those still gain over 30), in PBEsol from the ground state's orbitals, and then in each other functional from the last one's. That aims at the state which grows out of the ground state, though where the hole pulls an empty level down, electrons can drift into it. Charges are Bader's, from critic2, and count the hole's own. They're only a rough guide to a shift, since a hole makes its atom's basin swell, and the border between two atoms of one element moves easily. So a species' gain of Bader electrons overstates what the hole draws from the slab, most of all where its atom is bonded to the surface. A bond here is a distance within about 0.4 Å of the sum of two covalent radii.", "scale": "The calculation gives only differences, so each functional is made to match one measured line of each element, which no shift depends on: Hf 4f7/2 at 14.2 eV from the Fermi level in hafnium (as given by the X-Ray Data Booklet), with HSE06 made to match r²SCAN on HfCl4 gas instead; O 1s at 539.9 eV in H2O gas (as given by Ozaki et al., 2016); N 1s at 405.52 eV in NH3 gas (as given by Jana and Herbert, 2023); C 1s at 290.84 eV in CH4 gas (as given by Wang and Chong, 2025); Si 2p3/2 at 107.1 eV in SiH4 gas (our estimate from the 107.3 eV that Ozaki et al., 2016 give for Si 2p, which we take for the doublet's centre). ", "known_errors": "Our lab check was on OH, water and small molecules on oxides, half of them on TiO₂. r²SCAN missed 14 measured shifts between two lines of one element in one sample by 0.30 eV on average, or 11% of their mean size (HSE06 by 0.31 eV and PBEsol by 0.29 eV), and by 1.1 at most, and had the right sign in 14 of the 14 of 0.2 eV or more. It missed 4 distances between lines of unlike elements by 0.34 eV on average, or 0.16% (HSE06 by 0.26 eV and PBEsol by 0.53 eV), and by 0.5 at most. That met our own marks. It had no case like this one, with such a species on this sort of substrate, so these values' errors may be larger. A transition metal's own line in a compound is less sure: r²SCAN missed 6 measured shifts of Ti, Cr, Fe and Co between gases by 0.45 eV on average, or 18% (HSE06 by 0.30 eV). The scale of Hf is set in a metallic crystal, and carries over to other materials less well. On such scales r²SCAN's binding energies of gases were off from measurements by -0.1 to +0.1 eV for Sn, -1.2 to -0.3 eV for Ti, -1.1 to -0.3 eV for Cr, +0.3 to +0.4 eV for Fe and +0.2 to +0.9 eV for Co (at most 0.3%), and no other element was tested. A distance between such a line and another element's has that error too, and shifts between like compounds should be surer. On the molecules by which we chose the PAW files, r²SCAN's shifts differed on average from those of all-electron PySCF, whose whole core relaxes, by 0.04 eV for Hf (2%; 3 molecules; 0.25 eV in the final-state part alone), 0.03 eV for O (2%; 8 molecules; 0.05 eV in the final-state part alone), 0.04 eV for N (1%; 8 molecules; 0.02 eV in the final-state part alone), 0.05 eV for C (1%; 10 molecules; 0.03 eV in the final-state part alone) and 0.18 eV for Si (7%; 6 molecules; 0.11 eV in the final-state part alone). In tests on a few insulators and semiconductors, a line moved by 0.03 eV on average and 0.16 at most with the holes twice as far apart, at the same coverage (21 holes, in PBEsol); by 0.03 eV on average and 0.10 at most with a thicker slab (9 holes, in PBEsol); by 0.01 eV on average and 0.08 at most with a finer k-mesh (15 holes, in PBEsol); by 0.03 eV on average and 0.13 at most with a cutoff of 600 eV and exact projectors (9 holes, in r²SCAN). Between our thin slabs of one compound, the distance of the substrate's own lines from each other varies by up to about 0.4 eV (0.7 in SrTiO₃). No shift of a surface species from a free molecule was checked against measurements, and such a one also has the error of the face's vacuum level. The lines are for this coverage, and include the field of the species in the other cells. In three PBEsol tests outside metals, a quarter of the coverage moved a line by 0.14 to 0.37 eV, or 14 to 27% of the species' change to the vacuum level. A line also depends on its structure: bonds 0.02 Å shorter moved one molecule's Hf 4f by 0.22 eV.", "substrate": {"about": "Its own lines are of a hole on one atom near the clean slab's middle, which is only 4 Å under its outermost atoms, moved by their initial-state shifts to the mean of that element's atoms there.", "binding_energy_eV": {"Si 2p3/2": {"r²SCAN": 108.64, "HSE06": 108.69, "PBEsol": 108.4}, "O 1s": {"r²SCAN": 537.97, "HSE06": 537.95, "PBEsol": 537.94}}, "electronic_permittivity_in_the_slab's_middle_in_r²SCAN": 2.2, "change_of_the_vacuum_level_from_the_clean_face's_in_r²SCAN_eV": -0.89}, "lines": [{"line": "Hf 4f7/2", "atom": "Hf1", "which_is": "Hf in C6H16HfN2O, bonded to O and 2 N, and to 2 O of the surface", "atoms_like_it_with_itself": 1, "bond_lengths_ang": {"O": [1.87], "N": [2.05, 2.16], "surface O": [2.0, 2.43]}, "height_over_the_clean_face's_outermost_heavy_atom_ang": 1.1, "binding_energy_eV": {"r²SCAN": 21.42, "HSE06": 21.36, "PBEsol": 21.17}, "shifts": [{"from": "free Hf(NEtMe)4's Hf bonded to 4 N", "eV": {"r²SCAN": 1.28, "HSE06": 1.24, "PBEsol": 1.31}, "initial-state_part_in_r²SCAN_eV": 1.46, "final-state_part_in_r²SCAN_eV": -0.18}], "in_r²SCAN": {"bader_charge_without_and_with_the_hole_e": [2.45, 2.54], "species'_gain_of_bader_electrons_with_the_hole": 0.26, "moment_without_and_with_the_hole_muB": [-0.09, -0.17], "correction_for_the_hole's_images_already_included_eV": 2.22}}, {"line": "O 1s", "atom": "O2", "which_is": "O in C6H16HfN2O, bonded to Hf", "atoms_like_it_with_itself": 1, "bond_lengths_ang": {"Hf": [1.87]}, "hydrogen_bonds": ["accepted from O, 1.39 Å from the H", "accepted from O, 1.73 Å from the H"], "height_over_the_clean_face's_outermost_heavy_atom_ang": 1.3, "binding_energy_eV": {"r²SCAN": 534.9, "HSE06": 534.82, "PBEsol": 535.1}, "shifts": [{"from": "the substrate's own line", "eV": {"r²SCAN": -3.07, "HSE06": -3.13, "PBEsol": -2.84}, "initial-state_part_in_r²SCAN_eV": -1.85, "final-state_part_in_r²SCAN_eV": -1.22}, {"from": "free H2O's O bonded to 2 H", "eV": {"r²SCAN": -5.0, "HSE06": -5.08, "PBEsol": -4.8}, "initial-state_part_in_r²SCAN_eV": -1.26, "final-state_part_in_r²SCAN_eV": -3.74}], "in_r²SCAN": {"bader_charge_without_and_with_the_hole_e": [-1.22, -0.72], "species'_gain_of_bader_electrons_with_the_hole": 0.23, "correction_for_the_hole's_images_already_included_eV": 2.2}}, {"line": "N 1s", "atom": "N3", "which_is": "N in C6H16HfN2O, bonded to 2 C and Hf", "atoms_like_it_with_itself": 1, "bond_lengths_ang": {"C": [1.45, 1.45], "Hf": [2.05]}, "height_over_the_clean_face's_outermost_heavy_atom_ang": 2.7, "binding_energy_eV": {"r²SCAN": 403.54, "HSE06": 403.5, "PBEsol": 403.81}, "shifts": [{"from": "free Hf(NEtMe)4's N bonded to 2 C and Hf", "eV": {"r²SCAN": 0.79, "HSE06": 0.69, "PBEsol": 0.87}, "initial-state_part_in_r²SCAN_eV": 1.94, "final-state_part_in_r²SCAN_eV": -1.15}], "in_r²SCAN": {"bader_charge_without_and_with_the_hole_e": [-1.23, -1.21], "species'_gain_of_bader_electrons_with_the_hole": 0.14, "moment_without_and_with_the_hole_muB": [0.21, 0.01], "correction_for_the_hole's_images_already_included_eV": 2.29}}, {"line": "N 1s", "atom": "N4", "which_is": "N in C6H16HfN2O, bonded to 2 C and Hf", "atoms_like_it_with_itself": 1, "bond_lengths_ang": {"C": [1.44, 1.45], "Hf": [2.16]}, "height_over_the_clean_face's_outermost_heavy_atom_ang": 1.9, "rerun": "One of its first runs failed, stalled or didn't settle. So r²SCAN and HSE06 were run again from r²SCAN's own ground state, and those are the values here. PBEsol's correction for the images takes the new dipole too. At first r²SCAN gave 403.71 eV.", "doubt": "Its energy was slow to settle, probably as electrons drifted into a level that the hole pulls down. So every functional's value may include some or all of that transfer, and a measured line may be split, or lie higher. The atom has a moment, so its measured line is split by the hole's spin, and this is only about the mean of those parts.", "binding_energy_eV": {"r²SCAN": 403.74, "HSE06": 403.68, "PBEsol": 403.94}, "shifts": [{"from": "free Hf(NEtMe)4's N bonded to 2 C and Hf", "eV": {"r²SCAN": 0.99, "HSE06": 0.87, "PBEsol": 1.0}, "initial-state_part_in_r²SCAN_eV": 2.93, "final-state_part_in_r²SCAN_eV": -1.94}], "in_r²SCAN": {"bader_charge_without_and_with_the_hole_e": [-1.07, -1.2], "species'_gain_of_bader_electrons_with_the_hole": 0.15, "moment_without_and_with_the_hole_muB": [0.46, 0.03], "correction_for_the_hole's_images_already_included_eV": 2.28}}, {"line": "C 1s", "atom": "C5", "which_is": "C in C6H16HfN2O, bonded to 3 H and N", "atoms_like_it_with_itself": 2, "bond_lengths_ang": {"H": [1.09, 1.1, 1.1], "N": [1.45]}, "height_over_the_clean_face's_outermost_heavy_atom_ang": 2.8, "binding_energy_eV": {"r²SCAN": 291.29, "HSE06": 291.25, "PBEsol": 291.34}, "shifts": [{"from": "free Hf(NEtMe)4's C bonded to 3 H and N (the mean of 4 such atoms, at 290.79 eV in r²SCAN, which lie from 290.73 to 290.92)", "eV": {"r²SCAN": 0.5, "HSE06": 0.44, "PBEsol": 0.58}, "initial-state_part_in_r²SCAN_eV": 1.11, "final-state_part_in_r²SCAN_eV": -0.61}], "in_r²SCAN": {"bader_charge_without_and_with_the_hole_e": [0.41, -0.76], "species'_gain_of_bader_electrons_with_the_hole": 0.09, "range_of_the_like_atoms'_initial-state_shifts_from_this_one_eV": [0.0, 0.27], "correction_for_the_hole's_images_already_included_eV": 2.31}}, {"line": "C 1s", "atom": "C6", "which_is": "C in C6H16HfN2O, bonded to 2 H, N and C", "atoms_like_it_with_itself": 2, "bond_lengths_ang": {"H": [1.09, 1.1], "N": [1.45], "C": [1.53]}, "height_over_the_clean_face's_outermost_heavy_atom_ang": 3.9, "binding_energy_eV": {"r²SCAN": 291.41, "HSE06": 291.38, "PBEsol": 291.51}, "shifts": [{"from": "free Hf(NEtMe)4's C bonded to 2 H, N and C", "eV": {"r²SCAN": 0.59, "HSE06": 0.53, "PBEsol": 0.68}, "initial-state_part_in_r²SCAN_eV": 1.24, "final-state_part_in_r²SCAN_eV": -0.65}], "in_r²SCAN": {"bader_charge_without_and_with_the_hole_e": [0.38, -0.72], "species'_gain_of_bader_electrons_with_the_hole": 0.1, "range_of_the_like_atoms'_initial-state_shifts_from_this_one_eV": [0.0, 0.16], "correction_for_the_hole's_images_already_included_eV": 2.38}}, {"line": "C 1s", "atom": "C7", "which_is": "C in C6H16HfN2O, bonded to 3 H and C", "atoms_like_it_with_itself": 2, "bond_lengths_ang": {"H": [1.09, 1.09, 1.09], "C": [1.53]}, "height_over_the_clean_face's_outermost_heavy_atom_ang": 2.0, "binding_energy_eV": {"r²SCAN": 290.28, "HSE06": 290.3, "PBEsol": 290.26}, "shifts": [{"from": "free Hf(NEtMe)4's C bonded to 3 H and C", "eV": {"r²SCAN": 0.17, "HSE06": 0.18, "PBEsol": 0.15}, "initial-state_part_in_r²SCAN_eV": 1.04, "final-state_part_in_r²SCAN_eV": -0.87}], "in_r²SCAN": {"bader_charge_without_and_with_the_hole_e": [0.03, -1.09], "species'_gain_of_bader_electrons_with_the_hole": 0.08, "correction_for_the_hole's_images_already_included_eV": 2.29}}, {"line": "O 1s", "atom": "O8", "which_is": "surface O bonded to H and Si, and to Hf of the species", "atoms_like_it_with_itself": 1, "bond_lengths_ang": {"H": [1.0], "Si": [1.65], "species Hf": [2.43]}, "hydrogen_bonds": ["donated to O, 1.73 Å from the H"], "height_over_the_clean_face's_outermost_heavy_atom_ang": 0.1, "binding_energy_eV": {"r²SCAN": 538.48, "HSE06": 538.45, "PBEsol": 538.43}, "shifts": [{"from": "the substrate's own line", "eV": {"r²SCAN": 0.5, "HSE06": 0.5, "PBEsol": 0.49}, "initial-state_part_in_r²SCAN_eV": 0.56, "final-state_part_in_r²SCAN_eV": -0.06}], "in_r²SCAN": {"bader_charge_without_and_with_the_hole_e": [-1.5, -0.9], "correction_for_the_hole's_images_already_included_eV": 2.12}}, {"line": "O 1s", "atom": "O9", "which_is": "surface O bonded to Si, and to Hf of the species", "atoms_like_it_with_itself": 1, "bond_lengths_ang": {"Si": [1.6], "species Hf": [2.0]}, "height_over_the_clean_face's_outermost_heavy_atom_ang": -0.4, "binding_energy_eV": {"r²SCAN": 536.61, "HSE06": 536.58, "PBEsol": 536.65}, "shifts": [{"from": "the substrate's own line", "eV": {"r²SCAN": -1.36, "HSE06": -1.37, "PBEsol": -1.29}, "initial-state_part_in_r²SCAN_eV": -0.7, "final-state_part_in_r²SCAN_eV": -0.66}], "in_r²SCAN": {"bader_charge_without_and_with_the_hole_e": [-1.49, -0.84], "correction_for_the_hole's_images_already_included_eV": 2.1}}], "agreement_of_the_functionals": {"shifts_whose_sign_they_agree_on": 10, "shifts_whose_sign_they_disagree_on": 0, "their_mean_span": "0.14 eV, or 10% of the shifts' mean size"}, "clean_face's_top_atoms'_binding_energies_in_r²SCAN_eV": ["O bonded to H and Si, 0.3 Å deep: 538.52", "O bonded to 2 Si, 1.3 Å deep: 538.13", "O bonded to 2 Si, 1.9 Å deep: 538.04", "O bonded to 2 Si, 2.9 Å deep: 537.98"], "structure": {"about": "In Å, with z along the outward normal. The atoms with lines are numbered, and the rest of the species and the slab's nearest atoms follow.", "cell_ang": [[12.857, 0.0, 0.0], [-2.052, 12.692, 0.0], [0.0, 0.0, 23.0]], "atoms": ["Hf1 0.00 0.00 0.00", "O2 -1.40 1.22 0.18", "N3 1.21 0.10 1.65", "N4 -1.12 -1.66 0.79", "C5 2.40 -0.73 1.72", "C6 1.06 1.02 2.77", "C7 -3.58 -1.43 0.88", "O8 0.65 2.11 -1.02", "O9 0.68 -1.11 -1.52", "C 2.05 2.18 2.72", "H 1.93 2.74 1.79", "H 3.08 1.84 2.79", "H 1.86 2.86 3.56", "H 1.18 0.47 3.71", "H 0.04 1.41 2.74", "H 3.32 -0.14 1.65", "H 2.42 -1.44 0.90", "H 2.43 -1.28 2.67", "C -2.26 -1.41 1.66", "C -0.93 -3.05 0.44", "H -4.39 -1.20 1.56", "H -3.77 -2.40 0.43", "H -3.55 -0.67 0.09", "H -2.28 -2.17 2.45", "H -2.13 -0.43 2.11", "H -1.72 -3.37 -0.26", "H -1.00 -3.69 1.32", "H 0.03 -3.19 -0.06", "H -0.23 2.25 -0.58", "H -2.37 1.70 -0.70", "Si 0.63 -1.90 -2.90", "Si 0.83 2.82 -2.49", "O -3.01 2.06 -1.47", "O 1.30 -0.96 -4.05", "O 1.03 1.66 -3.59", "O -0.52 3.64 -2.83", "O -4.90 -4.27 -1.05", "O 2.09 3.83 -2.42", "O -0.88 -2.32 -3.30", "O 1.43 -3.31 -2.84", "H 4.30 -2.02 -1.02", "O 4.41 -1.06 -1.00", "O -3.34 -2.54 -2.40", "Si 2.07 0.47 -3.96", "O -2.24 -0.15 -2.82", "Si -4.61 -3.54 -2.49", "O 3.21 0.48 -2.82", "H -4.71 -5.21 -1.02", "Si -3.07 1.26 -2.85", "O 0.37 -5.73 -2.39", "Si -2.36 -1.68 -3.36"]}, "run_times": ["the ground state of a slab in VASP, in PBEsol and then r²SCAN and then HSE06, with its answer to a field (137 atoms): 3,613 s on 16 vCPUs (AMD EPYC).", "a core hole of a slab in VASP, in PBEsol and then r²SCAN and then HSE06, 9 runs (137 atoms): 1,408 to 3,381 s each on 16 vCPUs (AMD EPYC, Intel Xeon).", "a core hole of a slab in VASP, in r²SCAN and then HSE06 (137 atoms): 3,265 s on 16 vCPUs (AMD EPYC)."]}